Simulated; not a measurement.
{"title": "Selective deposition: binding and first reactions of hexyne [3-hexyne] on bare Cu(111)", "notation": "A star marks what is bound to the surface.", "series": [{"series": "Selective deposition: hexyne [3-hexyne] on each surface", "what_changes": "the surface"}, {"series": "Selective deposition: each inhibitor on bare Cu(111)", "what_changes": "the inhibitor"}], "method": {"slab": "The slab was cut from the bulk crystal, with 4 atomic layers. The lowest 2 are held at the bulk's places. For this record DFT relaxed all but the 32 held atoms of the slab's 64 (Cu₆₄), in a periodic cell of 10.07 by 10.07 Å at 120° (0.88 nm²) that is 27.5 Å high.", "dft": "Plane-wave PAW DFT, with a cutoff of 510 eV (around which the plane waves fade out), a 4×4 mesh of k-points shifted from Γ by 0.5 and 0.5 of a step, Gaussian smearing of 0.2 eV and a dipole correction. Each gas is one molecule in a box, at the same cutoff. Structures were converged on r²SCAN+rVV10's own forces, to 0.03 eV/Å unless a doubt says otherwise, by our optimiser, in which a learned potential only chooses the next point. Each energy is then a single point with a search for lower electronic states, magnetic ones included. The values in optB88-vdW, rev-vdW-DF2 and RPBE are such single points on r²SCAN+rVV10's structures, and not those methods' own minima or saddles. RPBE has no dispersion term, so can put a state that dispersion binds, as it does a large adsorbed molecule, far too high.", "search_for_poses": "Poses of the whole molecule were proposed by the learned potential PET-MAD-S 1.6.0 and another learned potential, from 240 starts and by brief heating. DFT relaxed 5 of the lowest. The bound state is the lowest that stayed whole, of those and of the reactions' own starts, and a lower one may exist.", "search_for_reactions": "The sorts of reaction were chosen by rule, from the molecule's groups and the face's sites. Each was searched with the potential PET-MAD (PET-MAD-S 1.6, learned from r²SCAN without spin), with D3(BJ) added, from many docked starts at a few sites of each kind and from the lowest poses, by climbing from half-made bonds and by driving them. DFT followed the likeliest paths of the likeliest sorts, going by their tops and by how firmly their products are held. A product is its own path's, and a lower one may lie at another site. A saddle has a negative curvature in DFT, and was followed down on both sides. No barrier was searched for between the gas, the bound state and a path's own start. A lower path, or another reaction altogether, may exist.", "warnings": "The optimiser's points go through the program's interface for dynamics, which can warn of a trajectory's energy whenever the search jumps to an unrelated structure. A real change of electronic state at a given structure shows against its single point, and is then listed as a doubt.", "states": "All of these are r²SCAN+rVV10's, unless a key names another method. An atom's number is its place in the cell, and a bonded neighbour is any atom within about 1.3 times the sum of the covalent radii, which at a saddle can be a mere contact. Energies count from the surface before the step, with any arriving gas far away. An imaginary wavenumber is from DFT's curvature along a direction that the optimiser's model gave, so its size is a lower limit. Where a molecule has no bound empty level, its LUMO is a state of its box. A d band's centre is taken from 10 eV below the Fermi level to 5 eV above. The dipole is the whole cell's, and is positive where its positive end is on top. Lists of vibrations hold the other atoms still, and so can give a smaller imaginary one. Positions are those of the molecule and the atoms that hold it, with the vacuum along +z."}, "known_errors": ["This method's transition states missed our check against measurements: r²SCAN+rVV10 put 18 of 19, mostly of small molecules on silicon and metals, lower against the gas than experiments do, and was off by 0.38 eV on average (76% of their mean size, or 3.7 decades in a rate at 250 °C), and rev-vdW-DF2 by 0.30 eV (59%). A second check judged r²SCAN+rVV10's mean errors by pass marks that we fixed beforehand. Its measurements are mostly of small molecules, and its desorptions mostly of weakly bound ones, near 200 K. The 55 free-energy barriers to desorption from metals were 22% off, mostly too high, which passes, but is no better than guessing one value for all (rev-vdW-DF2 was 30% off, mostly too low, and misses). Without Au and Ag r²SCAN+rVV10's error is 32%, which would miss. The 31 on bare oxides and graphite were 18% off, which passes (rev-vdW-DF2 was 29% off, and misses). The 20 prefactors of desorption were 1.5 decades off, mostly too high, which only just passes, but is no better than guessing one value for all. The 16 free-energy barriers to a first reaction on metals were 26% off, mostly too low, which misses (rev-vdW-DF2 was 26% off, mostly too low, and misses). The 14 free-energy barriers to a layer's decomposition on metals were 51% off, mostly too high, which misses, and is no better than guessing one value for all (rev-vdW-DF2 was 50% off, and misses). The worst was four times too high, in a perfect layer that left its fragments no free site, and 3 more layers gave no value. The 10 chances that a precursor reacts at a collision were 4.2 decades off, too high in 8, which misses, and is no better than guessing one value for all (rev-vdW-DF2 was 4.0 decades off, too high in 8, and misses). About half of those references are our estimates from the dose that saturates a face, whereas the calculation is for its best site. The 12 chances that H₂ or CH₄ reacts at a collision with a metal were 1.6 decades off, too high in 12, which passes (rev-vdW-DF2 was 1.0 decades off, too high in 10, and passes). The 43 full layers' densities were 27% off, which misses. On metals the outcome was right for 42 of 43 molecules that react on heating, and 18 of 27 that leave whole, which misses. Another 5 of its slowest cases hadn't ended. No rate was checked for a precursor of Mo, Ru or Hf, on a native oxide, or for any precursor on a layer.", "In r²SCAN+rVV10, 39 bound states moved by 0.02 eV on average (1% of the binding), and by 0.2 eV at most. The tops of 34 fastest reactions moved by 0.11 eV (11% of the barrier): four were lower by 0.1 to 0.5 eV, and three were higher, the worst by 0.8 and 1.2 eV. Once a slower reaction's top fell by 0.5 eV, which made it the fastest. Both searches share their potentials and their rules for sites, so they can miss the same path.", "Outside the rates, energies are electronic ones, extrapolated to no smearing, with no zero-point, thermal or entropy terms and no spin–orbit coupling. They hold for this slab and coverage, and the slab's size wasn't varied for this case.", "The face is one ideal slab, without steps, defects or impurities other than any that its description names, and it carries one such molecule in each cell.", "These are calculated steps on ideal slabs, and no forecast of whether or where a film grows, even where the methods agree. A rule that we built on such steps called 22 of 50 published cases of selective deposition rightly (44%), where always saying “no selectivity” gets 25."], "binding": {"value": {"quantity": "adsorption energy, which is negative where it binds. With its sign turned it's the barrier to desorption, if none lies in the way of adsorption", "eV": {"r²SCAN+rVV10": -1.9, "optB88-vdW": -1.36, "rev-vdW-DF2": -1.41, "RPBE": 0.09}, "agreement": "The slab's 3 methods with dispersion agree on the sign, and span 0.54 eV, or 28% of r²SCAN+rVV10's value. RPBE, without dispersion, has the opposite sign to r²SCAN+rVV10."}, "relaxed_poses_above_the_lowest_in_r²SCAN+rVV10_eV": "0.00, 0.00, 0.00, 0.01, 0.04. These are the relaxations' own energies, before any search for a lower magnetic state.", "held_by": "6 bonds between its C and the face's Cu", "shortest_distances_Å": {"its C to the face's Cu": 2.06}, "its_most_stretched_bond": "C–C, by 14%", "states": {"the surface alone": {"bonded_neighbours_Å": {"Cu50": "9 Cu at 2.50 to 2.52", "Cu53": "9 Cu at 2.50 to 2.52"}, "bader_charges_e": {"Cu50": -0.03, "Cu53": -0.03}, "work_function_eV": 4.93, "d_band_centres_from_the_fermi_level_eV": {"Cu50": -2.64, "Cu53": -2.64}, "dipole_e_Å": 0.0}, "the free molecule": {"bonded_neighbours_Å": {"C65": "H73 1.09, H71 1.09, H72 1.09, C66 1.53", "C67": "C68 1.21, C66 1.45", "C68": "C67 1.21, C69 1.45"}, "bader_charges_e": {"C65": 0.06, "C67": -0.21, "C68": -0.21}, "homo_lumo_gap_eV": {"r²SCAN+rVV10": 5.93}}, "the bound molecule": {"bonded_neighbours_Å": {"Cu50": "C67 2.06, 9 Cu at 2.53 to 2.56", "Cu53": "C68 2.06, 9 Cu at 2.51 to 2.56", "C65": "H72 1.09, H71 1.09, H73 1.10, C66 1.53", "C67": "C68 1.37, C66 1.52, Cu50 2.06, Cu54 2.10, Cu49 2.12", "C68": "C67 1.37, C69 1.52, Cu53 2.06, Cu49 2.09, Cu54 2.11"}, "bader_charges_e": {"Cu50": 0.14, "Cu53": 0.14, "C65": 0.04, "C67": -0.4, "C68": -0.4, "sum over the atoms from the gas": -0.64}, "work_function_eV": 3.98, "dipole_e_Å": 0.46}}, "vibrations": {"method": "r²SCAN+rVV10, harmonic, with imaginary wavenumbers written as negative", "moving_atoms": "C6H10", "zero_point_energy_less_the_reactants_eV": -0.0, "wavenumbers_per_cm": [3098, 3096, 3062, 3060, 3032, 3031, 2996, 2992, 2975, 2973, 1491, 1479, 1476, 1472, 1471, 1456, 1406, 1386, 1380, 1305, 1300, 1261, 1259, 1113, 1077, 1073, 1062, 1035, 993, 915, 819, 800, 770, 610, 573, 478, 339, 281, 263, 215, 211, 191, 170, 133, 104, 68, 68, 54]}, "positions_Å": "Cu49 -0.07 5.72 12.23; Cu50 -1.22 7.97 12.19; Cu53 2.45 5.85 12.19; Cu54 1.31 8.10 12.23; C65 -0.12 9.12 15.38; C66 -0.65 7.76 14.94; C67 0.03 7.28 13.67; C68 1.20 6.56 13.67; C69 1.88 6.08 14.94; C70 1.36 4.73 15.40; H71 0.96 9.10 15.51; H72 -0.59 9.42 16.33; H73 -0.35 9.88 14.63; H74 -1.74 7.82 14.79; H75 -0.49 7.01 15.73; H76 2.97 6.02 14.79; H77 1.72 6.83 15.72; H78 0.27 4.74 15.53; H79 1.82 4.43 16.34; H80 1.58 3.96 14.65"}, "reactions": [{"sort": "scission of one of its C–H bonds", "equation": "hexyne → C₆H₉* + H*, by C–H scission", "reacting_bonds": {"where_the_path's_search_began": "at a C bonded to two C and two H, with the molecule's H brought to a Cu atom bonded to nine Cu, and its C to a Cu atom bonded to nine Cu", "bonds_to_break": ["C66–H74"], "pairs_that_the_search_drew_together": ["H74–Cu60", "C66–Cu59"]}, "outcome": "One saddle was found on the path. The product has a lower form, which a learned potential found and DFT relaxed, and the way to it wasn't calculated. The reaction energy is that form's.", "values": [{"quantity": "barrier, from the bound molecule to the highest saddle", "eV": {"r²SCAN+rVV10": 1.2, "optB88-vdW": 1.3, "rev-vdW-DF2": 1.21, "RPBE": 1.33}, "agreement": "The slab's 3 methods with dispersion span 0.10 eV, or 8% of r²SCAN+rVV10's value."}, {"quantity": "energy of the highest saddle, from the reactants apart", "eV": {"r²SCAN+rVV10": -0.71, "optB88-vdW": -0.06, "rev-vdW-DF2": -0.2, "RPBE": 1.42}, "agreement": "The slab's 3 methods with dispersion agree on the sign, and span 0.65 eV, or 92% of r²SCAN+rVV10's value. RPBE, without dispersion, has the opposite sign to r²SCAN+rVV10."}, {"quantity": "reaction energy with all the products on the surface, from the reactants apart", "eV": {"r²SCAN+rVV10": -1.31, "optB88-vdW": -0.63, "rev-vdW-DF2": -0.74, "RPBE": 0.87}, "agreement": "The slab's 3 methods with dispersion agree on the sign, and span 0.68 eV, or 52% of r²SCAN+rVV10's value. RPBE, without dispersion, has the opposite sign to r²SCAN+rVV10."}], "states": [{"state": "the path's start", "is": "a minimum", "energy_eV": -1.9, "lengths_Å": {"C66–H74": 1.09, "H74–Cu60": 3.63, "C66–Cu59": 2.82}, "bonded_neighbours_Å": {"Cu59": "C67 2.06, 9 Cu at 2.53 to 2.56", "Cu60": "9 Cu at 2.48 to 2.55", "C66": "H74 1.09, H75 1.10, C67 1.52, C65 1.53", "H74": "C66 1.09"}, "bader_charges_e": {"Cu59": 0.14, "Cu60": -0.04, "C66": 0.07, "H74": 0.0, "sum over the atoms from the gas": -0.64}, "work_function_eV": 3.98, "dipole_e_Å": 0.46, "other_bonds_since_the_reactants": "Cu58–C67, Cu58–C68, Cu59–C67, Cu62–C68, Cu63–C67 and Cu63–C68 formed"}, {"state": "the saddle", "is": "a saddle", "energy_eV": -0.71, "lengths_Å": {"C66–H74": 1.68, "H74–Cu60": 2.14, "C66–Cu59": 2.19}, "imaginary_wavenumber_per_cm": 1075, "bonded_neighbours_Å": {"Cu59": "H74 1.62, C67 2.04, C66 2.19, 9 Cu at 2.51 to 2.60", "Cu60": "9 Cu at 2.48 to 2.54", "C66": "H75 1.09, C67 1.43, C65 1.51, Cu59 2.19", "H74": "Cu59 1.62"}, "bader_charges_e": {"Cu59": 0.21, "Cu60": 0.02, "C66": -0.04, "H74": -0.14, "sum over the atoms from the gas": -0.7}, "work_function_eV": 3.75, "dipole_e_Å": 0.58, "other_bonds_since_the_reactants": "Cu58–C67, Cu58–C68, Cu59–C67, Cu62–C68, Cu63–C67 and Cu63–C68 formed"}, {"state": "the path's end", "is": "a minimum", "energy_eV": -1.15, "lengths_Å": {"C66–H74": 2.53, "H74–Cu60": 1.69, "C66–Cu59": 2.2}, "bonded_neighbours_Å": {"Cu59": "H74 1.74, C67 2.14, C66 2.20, 9 Cu at 2.53 to 2.69", "Cu60": "H74 1.69, 9 Cu at 2.48 to 2.54", "C66": "H75 1.09, C67 1.37, C65 1.50, Cu59 2.20", "H74": "Cu60 1.69, Cu55 1.69, Cu59 1.74"}, "bader_charges_e": {"Cu59": 0.26, "Cu60": 0.06, "C66": -0.03, "H74": -0.29, "sum over the atoms from the gas": -0.8}, "work_function_eV": 3.79, "dipole_e_Å": 0.56, "other_bonds_since_the_reactants": "Cu55–H74, Cu58–C67, Cu58–C68, Cu59–C67, Cu59–H74, Cu62–C68, Cu63–C67 and Cu63–C68 formed"}, {"state": "the settled product", "bonded_neighbours_Å": {"Cu59": "C67 2.12, C66 2.14, 9 Cu at 2.52 to 2.61", "Cu60": "9 Cu at 2.48 to 2.55", "C66": "H75 1.09, C67 1.38, C65 1.50, Cu59 2.14", "H74": "Cu51 1.72, Cu55 1.73, Cu56 1.74"}, "bader_charges_e": {"Cu59": 0.15, "Cu60": -0.03, "C66": -0.05, "H74": -0.31}, "work_function_eV": 3.85, "dipole_e_Å": 0.54}], "vibrations_at_its_top": {"method": "r²SCAN+rVV10, harmonic, with imaginary wavenumbers written as negative", "moving_atoms": "C6H10", "zero_point_energy_less_the_reactants_eV": -0.21, "wavenumbers_per_cm": [3095, 3094, 3084, 3070, 3054, 3041, 2996, 2990, 2988, 1530, 1506, 1485, 1478, 1469, 1461, 1458, 1386, 1384, 1316, 1301, 1257, 1128, 1089, 1069, 1061, 1039, 1004, 953, 910, 811, 766, 644, 563, 532, 445, 328, 307, 261, 223, 197, 182, 175, 142, 112, 72, 60, 35, -1079]}, "positions_Å": {"the saddle": "Cu58 8.75 -0.84 12.20; Cu59 7.55 1.46 12.20; Cu60 6.28 3.64 12.15; Cu62 11.27 -0.69 12.22; Cu63 10.14 1.55 12.22; C65 8.06 2.51 15.21; C66 7.77 1.28 14.38; C67 8.81 0.68 13.61; C68 10.01 0.03 13.68; C69 10.60 -0.39 15.01; C70 9.88 -1.62 15.57; H71 8.57 2.21 16.13; H72 7.15 3.04 15.47; H73 8.72 3.19 14.67; H74 6.56 1.93 13.40; H75 7.04 0.59 14.80; H76 11.67 -0.62 14.89; H77 10.52 0.45 15.71; H78 8.82 -1.42 15.71; H79 10.31 -1.92 16.53; H80 9.97 -2.46 14.88", "the settled product": "Cu51 12.63 1.48 12.17; Cu55 5.02 1.46 12.18; Cu56 3.77 3.63 12.18; Cu58 8.76 -0.84 12.21; Cu59 7.54 1.46 12.23; Cu60 6.31 3.65 12.12; Cu62 11.28 -0.69 12.19; Cu63 10.15 1.53 12.20; C65 7.97 2.51 15.14; C66 7.75 1.25 14.35; C67 8.78 0.59 13.71; C68 10.02 0.04 13.67; C69 10.68 -0.40 14.97; C70 10.00 -1.64 15.55; H71 8.18 2.26 16.19; H72 7.08 3.15 15.12; H73 8.81 3.09 14.75; H74 3.79 2.19 13.15; H75 6.85 0.68 14.58; H76 11.74 -0.60 14.81; H77 10.61 0.43 15.68; H78 8.93 -1.48 15.69; H79 10.44 -1.90 16.52; H80 10.13 -2.50 14.88"}}], "rates": {"about": "Rates are by transition-state theory, from each named method's energies on r²SCAN+rVV10's structures, with a value for each temperature. The spread is the range of the methods' logarithms. rev-vdW-DF2 and optB88-vdW are close kin, so their agreement shows little. Gases are ideal, with their translation, rigid rotation, symmetry number and spin. Calculated vibrations are r²SCAN+rVV10's harmonic ones, of the whole molecule and of the surface's light atoms that it engages. A small imaginary one counts as real, and any under 50 cm⁻¹ is raised to that. Every site is taken to cover 0.2 nm², to match the calculated one, to ignore its neighbours and to trap each molecule that strikes it while it's empty. Desorption follows from that by detailed balance. “At once” marks a constant over kT/h, about 10¹³ s⁻¹, where this theory fails and no spread is given. A reaction's rate is how fast an unreacted site is converted for good, if that were its only reaction. A product can fall back until its by-product leaves, or until a further step uses it up, which is assumed to take a second. Only the time that a site spends unreacted is counted, so a rate can exceed that step's. An H atom that splits off an arriving molecule on a metal is assumed not to return. The rate includes the wait for a molecule, so it can't exceed the collisions, and methods that all reach that limit may still differ on the barrier. Tunnelling, other conformers and a weakly bound molecule's free gliding are left out, so the spread isn't the whole error. These are single steps on an ideal face, and not rates of growth.", "celsius": [150, 250, 350, 450], "gas_pressure_Pa": 10, "log10_collisions_with_a_site_per_second": [4.5, 4.4, 4.4, 4.3], "the_whole_molecule": {"vibrations": "calculated", "entropy_of_adsorption_J_per_mol_K_at_250_C_and_1_bar": -201, "desorption": {"log10_prefactor_per_second_at_250_C": 18.7, "arrhenius_activation_energy_eV_at_250_C": {"r²SCAN+rVV10": 1.86, "rev-vdW-DF2": 1.37, "optB88-vdW": 1.32}, "log10_rate_constant_per_second": {"r²SCAN+rVV10": [-3.5, 0.7, 3.6, 5.6], "rev-vdW-DF2": [2.3, 5.4, 7.5, 9.0], "optB88-vdW": [3.0, 6.0, 8.0, 9.4], "spread": [6.5, 5.3, 4.4, 3.8]}}, "log10_share_of_sites_taken_if_it_did_not_react": {"r²SCAN+rVV10": [0.0, 0.0, -0.1, -1.3], "rev-vdW-DF2": [0.0, -1.1, -3.2, -4.7], "optB88-vdW": [0.0, -1.6, -3.6, -5.1], "spread": [0.0, 1.6, 3.5, 3.8]}}, "reactions": [{"equation": "hexyne → C₆H₉* + H*, by C–H scission", "note": "By r²SCAN+rVV10 at 150 °C its H could return within a second, so its rate holds only if that H is carried off.", "vibrations": "calculated", "over_its_transition_state_from_the_bound_molecule": {"log10_prefactor_per_second_at_250_C": 13.7, "arrhenius_activation_energy_eV_at_250_C": {"r²SCAN+rVV10": 1.05, "rev-vdW-DF2": 1.06, "optB88-vdW": 1.15}, "log10_rate_constant_per_second": {"r²SCAN+rVV10": [1.2, 3.6, 5.2, 6.4], "rev-vdW-DF2": [1.0, 3.4, 5.1, 6.3], "optB88-vdW": [0.0, 2.6, 4.4, 5.7], "spread": [1.2, 1.0, 0.8, 0.7]}}, "log10_reverse_rate_constant_per_second": {"r²SCAN+rVV10": [5.7, 7.1, 8.1, 8.7], "rev-vdW-DF2": [6.5, 7.8, 8.6, 9.2], "optB88-vdW": [6.1, 7.4, 8.3, 9.0], "spread": [0.8, 0.7, 0.5, 0.5]}, "log10_chance_that_a_colliding_molecule_reacts_before_it_leaves": {"r²SCAN+rVV10": [0.0, 0.0, 0.0, -0.1], "rev-vdW-DF2": [-1.3, -2.0, -2.5, -2.8], "optB88-vdW": [-3.0, -3.4, -3.6, -3.8], "spread": [3.0, 3.4, 3.6, 3.7]}, "log10_rate_per_site_per_second": {"r²SCAN+rVV10": [1.2, 3.5, 4.3, 4.3], "rev-vdW-DF2": [1.0, 2.4, 1.9, 1.6], "optB88-vdW": [-0.1, 1.0, 0.7, 0.6], "spread": [1.3, 2.5, 3.6, 3.7]}}]}, "run_times": ["placing of the adsorbate's starts, by geometry alone: 3 s on 4 vCPUs (AMD EPYC).", "relaxations with a learned potential, and not DFT, 2 runs (80 atoms): 2 to 29 s each on one shared H100.", "anneals by molecular dynamics, and relaxations with a learned potential, and not DFT, 2 runs (80 atoms): 28 to 44 s each on one shared H100.", "search for poses with the learned potential PET-MAD-S 1.6.0 and D3 (80 atoms): 1,371 s on 16 vCPUs (AMD EPYC).", "r²SCAN+rVV10 relaxation, with the learned potential PET-MAD choosing the steps, 7 runs (64 to 80 atoms): 88 to 389 s each on 16 vCPUs (AMD EPYC).", "r²SCAN+rVV10 single point, with a search for lower electronic states, 6 runs (64 to 80 atoms): 512 to 702 s each on 16 vCPUs (AMD EPYC).", "r²SCAN+rVV10 relaxation of a molecule in the DFT code, with the learned potential PET-MAD choosing the steps (16 atoms): 26 s on 8 vCPUs (AMD EPYC).", "r²SCAN+rVV10 single point of a molecule in the DFT code, with a search for lower electronic states (16 atoms): 24 s on 8 vCPUs (AMD EPYC).", "search for the step's paths with the learned potential PET-MAD and D3(BJ) (80 atoms): 1,459 s on 16 vCPUs (AMD EPYC).", "r²SCAN+rVV10 search for saddles and their ends in the DFT code, with the learned potential PET-MAD choosing the steps (80 atoms): 3,383 s on 16 vCPUs (AMD EPYC).", "rev-vdW-DF2 single point, with a search for lower electronic states, 3 runs (64 to 80 atoms): 217 to 437 s each on 16 vCPUs (AMD EPYC).", "optB88-vdW single point, with a search for lower electronic states, 3 runs (64 to 80 atoms): 224 to 420 s each on 16 vCPUs (AMD EPYC).", "RPBE single point, with a search for lower electronic states, 3 runs (64 to 80 atoms): 202 to 306 s each on 16 vCPUs (AMD EPYC).", "rev-vdW-DF2 single point of a molecule in the DFT code, with a search for lower electronic states (16 atoms): 23 s on 8 vCPUs (AMD EPYC).", "optB88-vdW single point of a molecule in the DFT code, with a search for lower electronic states (16 atoms): 21 s on 8 vCPUs (AMD EPYC).", "RPBE single point of a molecule in the DFT code, with a search for lower electronic states (16 atoms): 11 s on 8 vCPUs (AMD EPYC).", "rev-vdW-DF2 single points on 3 structures in the DFT code, with a search for lower electronic states (80 atoms): 1,317 s on 16 vCPUs (AMD EPYC).", "optB88-vdW single points on 3 structures in the DFT code, with a search for lower electronic states (80 atoms): 1,319 s on 16 vCPUs (AMD EPYC).", "RPBE single points on 3 structures in the DFT code, with a search for lower electronic states (80 atoms): 1,281 s on 16 vCPUs (Intel Xeon).", "r²SCAN+rVV10 force constants by finite differences in the DFT code, 6 runs (80 atoms): 1,932 to 2,599 s each on 16 vCPUs (AMD EPYC).", "r²SCAN+rVV10 force constants by finite differences in the DFT code (16 atoms): 395 s on 8 vCPUs (AMD EPYC)."]}